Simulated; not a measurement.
{"formula": "Y2HfSi2", "space_group": "P4/mbm", "property": "relaxed structure and formation energy", "method": {"name": "r²SCAN", "program": "dft", "known_error": "On alloys and other crystals with few anions or none in our tests, it missed measured formation enthalpies by 0.05 eV per atom and volumes by 1.5% on average. Its competing phases and elements may have used any of our builds. Put on one zero, their energies agreed within 0.13 meV per atom in nine of ten, but about one magnetic run in fifty ended in another state."}, "notes": ["A learned potential took the relaxation's first steps, and DFT finished it. No distortion of lower symmetry was looked for, except any that an order of spins or orbitals brings, so the crystal may be unstable against one.", "The values with spin–orbit coupling rest on a further run, with no atom moved and the spins started along c. All the others leave it out.", "The hull is built from a list of measured and predicted phases of these elements, in the same method. Most of those were relaxed by a learned potential and then loosely by DFT, which in a few left the potential's cell as it was.", "In our tests the cohesive energies of 22 transition metals missed by 0.4 eV per atom on average, and a compound carries its elements' errors in proportion.", "The states at the Fermi level are averaged over about 0.1 eV.", "The formation energy is relative to hcp Y (ferromagnetic in r²SCAN, unlike the real metal; the moments lower that metal by about 40 meV per Y atom), hcp Hf and diamond Si.", "Our list of phases has no other structure of this formula, so none was compared."], "caution": "Some of these results are doubtful; see the notes after them.", "structure": {"cell": {"a": 7.216, "c": 4.21}, "sites": [["Y", "4g", 0.1768, 0.6768, 0], ["Hf", "2b", 0, 0, 0.5], ["Si", "4h", 0.3774, 0.8774, 0.5]], "relaxed_in": "r²SCAN", "before_relaxation": {"source": "a calculated one from the Alexandria database", "space_group": "P4/mbm", "cell": {"a": 7.237, "c": 4.165}, "sites": [["Y", "4g", 0.1751, 0.6751, 0], ["Hf", "2b", 0, 0, 0.5], ["Si", "4h", 0.3751, 0.8751, 0.5]]}}, "values": {"formation_energy_eV_per_atom": -0.724, "energy_above_hull_meV_per_atom": 103, "cohesive_energy_eV_per_atom": 5.51, "band_gap_eV": 0.0, "states_at_fermi_level_per_eV_per_atom": 0.75, "unenhanced_sommerfeld_coefficient_mJ_per_K2_per_mol_of_atoms": 1.76, "density_g_per_cm3": 6.25, "volume_Å3_per_atom": 21.92, "magnetic_order": "ferromagnetic", "kind_of_order_is_decided_in_this_method": true, "net_moment_μB_per_formula_unit": 1.38, "formation_energy_with_spin_orbit_eV_per_atom": -0.724, "band_gap_with_spin_orbit_eV": 0.0, "dimensions_of_bonding": 3, "is_polar": false, "nearest_neighbours_Å": {"Si–Si": 2.5, "Hf–Si": 2.86, "Y–Si": 2.94}, "neighbours": {"Y": "6 Si (2 at 2.94 and 4 at 3.04 Å), 4 Hf at 3.39 Å and 1 Y at 3.61 Å", "Hf": "4 Si at 2.86 Å and 8 Y at 3.39 Å", "Si": "1 Si at 2.50 Å, 2 Hf at 2.86 Å and 6 Y (2 at 2.94 and 4 at 3.04 Å)"}, "lowest_mixture_of_other_formulas": [{"formula": "Y5Si3", "space_group": "P6_3/mcm", "share_of_atoms": 0.492, "formation_energy_eV_per_atom": -0.784, "structure_is_from": "the Materials Project"}, {"formula": "Y2Hf3Si4", "space_group": "P4_12_12", "share_of_atoms": 0.415, "formation_energy_eV_per_atom": -0.885, "structure_is_by_analogy": true}, {"formula": "Hf2Si", "space_group": "I4/mcm", "share_of_atoms": 0.092, "formation_energy_eV_per_atom": -0.789, "structure_is_from": "the Materials Project"}], "energy_above_that_mixture_meV_per_atom": 103}, "notes_on_the_results": {"notes": ["DFT often gives a metal weak moments that the real one lacks, so this one's may not be real.", "Its states at the Fermi level have no value with spin–orbit coupling, since the ground state and the further runs with it and without it don't all have the same net moment, which may or may not be the coupling's doing."]}, "run_times": {"relaxation_and_ground_state": ["The learned potential PET-MAD, first guess at the structure, which DFT may not use (10 atoms): 12 s on 4 vCPUs (AMD EPYC).", "r²SCAN single point, 7 runs (10 atoms): from 10 s (160 k-points, light settings) to 46 s (384 k-points, spin-polarised) on 4 vCPUs, summing to 2.6 min.", "r²SCAN single point, 5 runs (20 atoms, spin-polarised): from 20 s to 68 s (both of those: 192 k-points) on 16 vCPUs (AMD EPYC), summing to 3.0 min.", "r²SCAN relaxation, 7 runs: from 9 s (10 atoms, 225 k-points, 6 steps) to 94 s (20 atoms, 84 k-points, spin-polarised, 6 steps) on 16 vCPUs (AMD EPYC), summing to 6.3 min.", "r²SCAN single point (10 atoms, 160 k-points, spin-polarised, light settings): 70 s on 4 vCPUs (AMD EPYC).", "r²SCAN single point, 4 runs (spin-polarised, light settings): from 27 s (20 atoms, 96 k-points) to 2.0 min (40 atoms, 48 k-points) on 16 vCPUs, summing to 4.8 min.", "r²SCAN single point with band energies (10 atoms, 384 k-points, bands at 128 k-points, spin-polarised): 21 s on 16 vCPUs (AMD EPYC).", "r²SCAN single point with density of states, 2 runs (10 atoms, 108 k-points, 864-point k-mesh for the density of states, spin-polarised): 12 to 13 s each on 16 vCPUs (AMD EPYC).", "r²SCAN+SOC single point with density of states (10 atoms, 108 k-points, 864-point k-mesh for the density of states): 41 s on 16 vCPUs (AMD EPYC).", "Together these used 4.4 vCPU-hours."]}}